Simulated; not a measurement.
{"formula": "SrCoN", "space_group": "P4_2/mmc", "property": "altermagnetism and spin splitting", "method": {"name": "r²SCAN", "program": "dft", "known_error": "Its classing of a given order agreed with a second analysis for all 137 antiferromagnets in our tests, so it is as sure as the calculated order and structure."}, "notes": ["The remaining notes are on the crystal's structure and ground state.", "r²SCAN can give a metal moments that are too large, or that the real one lacks, and can choose the wrong order."], "caution": "The crystal's structure or ground state is in some doubt; see the notes after the results.", "values": {"is_altermagnet": false, "largest_spin_moment_within_a_sphere_μB": 1.43, "best_other_order_less_best_altermagnet_meV_per_magnetic_atom": -362}, "structure": {"cell": {"a": 3.611, "c": 7.771}, "sites": [["Sr", "2e", 0, 0, 0.25], ["Co", "2b", 0.5, 0.5, 0], ["N", "2c", 0, 0.5, 0]], "relaxed_in": "r²SCAN", "starting_structure": "a calculated one, made by putting other elements into a structure from the Materials Project or the Crystallography Open Database and relaxing it with the learned potential PET-OMat"}, "ground_state": {"method": "r²SCAN", "program": "dft", "energy_above_hull_meV_per_atom": 10, "magnetic_order": "antiferromagnetic"}, "notes_on_the_results": {"notes": ["In the calculated order, spins are opposed in all of the Co–Co pairs at 3.61 Å and in all at 3.89 Å. The real crystal's pattern can be another.", "It isn't an altermagnet, since a translation takes one spin's atoms to the other's, which makes the two spins' bands the same at every k-point. Of the orders that were searched, the best altermagnet lies 362 meV per Co higher. That compares the best order of each sort on the structure and k-points of the search's rougher runs, and so leaves out what each gains by relaxing.", "The remaining notes are on the crystal's structure and ground state.", "The crystal lies 10 meV per atom above another structure of this formula, one from our own calculations in space group P4/mmm.", "The ground state's bands, in r²SCAN, touch or overlap only slightly, and that functional can close a real gap."]}}